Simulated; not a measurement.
{"material": "amorphous Hf₈₅Ta₉Si₆ oxide", "nominal_atomic_percent": {"Hf": 27.91, "O": 67.16, "Si": 1.97, "Ta": 2.96}, "how_its_cells_were_made": "The learned potential PET-MAD-S 1.6 cooled 6 melts of about 99 atoms (starting temperature 3700 to 4500 K) at 82 to 99 K/ps, with its pressure corrected to DFT's, to 45% of their starting temperature, and then to 300 K in a few ps. VASP, in r²SCAN+rVV10 without spin, then relaxed each glass's atoms and volume at 0 K. Springs kept the hot anions from pairing. So fast a quench leaves more disorder than a real glass has, and the composition may really crystallise or unmix.", "cell": "Number 5 of 6. One cell's values scatter about the glass's.", "atoms_in_the_cell": {"Hf": 28, "O": 65, "Si": 2, "Ta": 2}, "structure": {"method": "A learned potential's quench, last relaxed in r²SCAN+rVV10 by our DFT code.", "cubic_cell_side_angstrom": 10.538, "positions_angstrom": {"Hf": [[6.02, 1.82, 1.09], [6.02, 7.2, 0.28], [7.78, 2.74, 6.42], [6.78, 10.35, 8.88], [3.71, 9.62, 10.42], [9.81, 9.29, 6.23], [2.61, 7.2, 5.76], [3.74, 1.87, 3.26], [8.02, 3.74, 3.1], [8.78, 7.43, 2.86], [2.81, 3.55, 6.62], [9.0, 0.07, 1.28], [5.0, 4.58, 4.32], [3.32, 4.6, 1.28], [10.51, 2.04, 4.57], [9.55, 1.11, 8.66], [5.29, 4.07, 8.73], [1.24, 1.38, 1.04], [1.07, 7.34, 1.21], [8.24, 4.25, 9.83], [3.24, 6.61, 9.12], [7.79, 6.15, 5.61], [4.56, 0.92, 6.31], [8.81, 7.67, 9.25], [1.85, 9.83, 4.0], [1.05, 3.99, 9.51], [1.16, 4.88, 3.61], [0.09, 5.71, 7.06]], "O": [[4.75, 2.67, 7.47], [7.01, 7.37, 7.17], [0.93, 6.05, 5.2], [9.76, 2.94, 9.56], [3.35, 8.1, 4.02], [8.42, 9.48, 2.83], [3.12, 3.94, 3.18], [8.99, 7.67, 4.87], [1.51, 1.86, 9.26], [1.41, 3.35, 5.09], [7.93, 5.7, 3.62], [7.51, 6.18, 9.89], [1.02, 8.87, 2.46], [5.37, 0.35, 10.33], [8.44, 2.2, 4.46], [4.98, 5.89, 7.84], [2.51, 1.48, 6.84], [3.44, 5.23, 5.61], [2.78, 0.18, 1.22], [0.5, 10.51, 7.69], [6.73, 4.24, 5.32], [5.35, 0.76, 2.77], [5.51, 10.19, 7.44], [7.23, 8.69, 10.07], [1.28, 8.67, 5.63], [4.74, 8.03, 9.48], [1.9, 5.65, 10.41], [10.49, 0.24, 10.44], [7.6, 1.45, 7.96], [2.3, 8.1, 10.29], [9.71, 2.05, 6.67], [0.18, 0.07, 4.83], [1.01, 4.0, 7.5], [7.94, 0.9, 10.33], [6.34, 3.32, 10.25], [4.16, 2.75, 5.06], [2.27, 6.07, 2.3], [4.14, 8.01, 6.79], [4.83, 5.93, 2.79], [1.57, 3.4, 0.92], [3.15, 4.28, 8.71], [6.32, 1.35, 5.38], [9.73, 7.5, 7.4], [8.34, 4.05, 1.22], [9.07, 4.78, 6.22], [4.11, 2.65, 1.23], [8.24, 10.17, 5.42], [5.67, 6.61, 5.2], [7.21, 4.11, 7.98], [9.7, 7.95, 0.49], [4.66, 5.57, 10.49], [8.73, 9.64, 8.26], [1.91, 6.65, 7.62], [2.99, 10.28, 8.69], [10.34, 6.26, 2.48], [6.86, 7.43, 2.1], [5.99, 3.41, 2.88], [10.12, 3.72, 3.36], [4.6, 8.44, 1.52], [7.63, 1.31, 2.3], [1.79, 1.35, 3.22], [3.58, 0.2, 4.67], [10.17, 1.29, 2.25], [6.08, 9.16, 4.11], [9.97, 5.49, 9.13]], "Si": [[1.88, 0.72, 8.13], [5.45, 7.1, 6.83]], "Ta": [[7.14, 0.23, 3.99], [5.07, 7.81, 3.21]]}}, "density": {"method": "The volume that VASP's r²SCAN+rVV10 gave after the learned potential's quench.", "known_error": "It was 4% from the measured density (root mean square) in 45 oxide glasses and dense films.", "g_per_cm3": 9.16}, "thermal_conductivity": {"method": "Calculated by the harmonic theory of Allen and Feldman, in r²SCAN+rVV10 without spin, by our plane-wave PAW DFT code. That relaxed the cell's atoms again at its volume, to 0.003 eV/Å, and found its force constants by perturbation theory, at 500 eV and Γ. They were interpolated to 4×4×4 wavevectors, with the long-ranged forces of the Born charges. A mode's diffusivity sums its couplings to the others by the heat flux, and we gave that sum's delta function a Gaussian's standard deviation of 1.2 meV, which is four spacings of the lower half of the modes. The modes have Bose–Einstein statistics, and the structure is frozen at every temperature. Anharmonicity, the long free paths of sound waves, any electrons' heat and a film's interfaces are left out.", "known_error": "It usually reads low, and it failed its check on films. For about 55 bulk oxide glasses at room temperature, it gave a median 0.8 of the measured value, and 0.65 to 1.1 for eight in ten. About a quarter of those were measured as diffusivities, which we multiplied by our own heat capacities. For 19 oxide and nitride films the median was 0.8 too, but that range was 0.5 to 1.6, and it predicted the changes between one laboratory's films no better than assuming none. In–Zn and In–Ga–Zn oxides read 0.45 to 0.75, and no oxide of Hf or Zr could be checked. Other temperatures are nearly unchecked, and the cold values can be much lower still, as Si₃N₄'s was at 100 K.", "at_300_k_w_per_m_k": 0.84, "along_x_y_and_z_at_300_k_w_per_m_k": [0.892, 0.813, 0.814], "by_temperature_w_per_m_k": {"100 K": 0.404, "150 K": 0.561, "200 K": 0.683, "250 K": 0.774, "300 K": 0.84, "400 K": 0.924, "500 K": 0.971, "600 K": 1.0}}, "dielectric_response": {"method": "Perturbation theory in r²SCAN+rVV10 by our DFT code, on a shifted 2×2×2 mesh, with the ions' part from the harmonic modes at Γ. One soft mode can dominate that part in a cell.", "known_error": "These weren't themselves checked against measurements. In 356 oxide cells both constants were a median 2% above those of a method in VASP, whose static constant erred by about 25% against measured oxides. That one was 1.6 to 1.8 times too high for five of nine films with much La or Zr, and only 0.4 to 0.6 of the four highest measured constants, those of Nb₂O₅, SrTa₂O₆, LaLuO₃ and a bismuth borate.", "electronic_dielectric_constant": 4.37, "static_dielectric_constant": 20.2, "mean_born_charges_e": {"Hf": 5.03, "O": -2.48, "Si": 3.56, "Ta": 6.48}}, "run_times": ["r²SCAN+rVV10 relaxation, perturbation theory with a field and Allen–Feldman sums in our DFT code (97 atoms): 695 s on 16 vCPUs (AMD EPYC)."]}